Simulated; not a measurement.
{"formula": "SrAlCmO4", "space_group": "I4mm", "property": "magnetocrystalline anisotropy and orbital moments", "method": {"name": "r²SCAN with spin–orbit coupling, in the projected form, self-consistently", "program": "dft", "known_error": "On insulators with first-row d³ or high-spin d⁵ ions in our tests, it missed the measured anisotropy by up to 0.35 meV per magnetic atom. On eight of those in the DFT code, second variation missed by up to 0.13 meV, which was half of that crystal's measured value, and gave the wrong sign for one with a tiny anisotropy. r²SCAN has no unique form for spins that can tilt. On 60 random magnets with small cells, in the DFT code but with older PAW data and coarser k-meshes, the spin–orbit part in its multicollinear form, which we trust less, differed from the projected form's by a median of 21%, and had the other sign for 6."}, "notes": ["In the calculated order, spins are opposed in all of the Cm–Cm pairs at 3.73 Å and in none at 5.28 Å. The real crystal's pattern can be another.", "The anisotropy is for 0 K, and includes the dipolar energy.", "The remaining notes are on the crystal's structure and ground state.", "Nearly all the compounds of Cm from which the hull is built are copies of like elements' compounds, so a missing competing phase is likelier than usual.", "The gap in r²SCAN is typically 20 to 30% too narrow, by our tests.", "With spin–orbit coupling a gap in r²SCAN is usually too narrow, so it needn't be nearer the real one than the gap without.", "r²SCAN can choose the wrong magnetic order, or give one to a crystal that really has none."], "structure": {"cell": {"a": 3.731, "c": 12.317}, "sites": [["Sr", "2a", 0, 0, 0], ["Al", "2a", 0, 0, 0.3595], ["Cm", "2a", 0, 0, 0.7156], ["O", "2a", 0, 0, 0.1955], ["O", "2a", 0, 0, 0.5213], ["O", "4b", 0, 0.5, 0.3496]], "relaxed_in": "r²SCAN", "starting_structure": "a guess, made by putting other elements into another crystal's structure, with its cell estimated from like compounds, by learned potentials and a fit to DFT's volumes"}, "values": {"anisotropy_constant_MJ_per_m3": 1.49, "anisotropy_energy_meV_per_magnetic_atom": 0.8, "easy_axis": "c", "direction_is_clear_of_the_known_error": true}, "ground_state": {"method": "r²SCAN", "program": "dft", "energy_above_hull_meV_per_atom": 3, "magnetic_order": "antiferromagnetic"}, "notes_on_the_results": {"notes": ["The anisotropy is from self-consistent runs with spin–orbit coupling, which is too strong in a 5f shell for second variation. In r²SCAN, without the coupling, the spin moments within atomic spheres are Cm ±6.46 μB. Without spin–orbit coupling, and on a rough k-mesh, the gap is about 3.6 eV. With the coupling, the narrowest in the self-consistent runs is 3.15 eV.", "The easiest direction is c. Spins along [110] cost 0.80 meV per magnetic atom more, and along [1 −1 0], the hardest, 0.81. The barrier between the first two is K = 1.49 MJ/m³. The order has less symmetry than the crystal, and this is for the domain whose spins are reversed by the shortest step along [1 −1 1] and kept by that along [111].", "The half-filled 5f shell's orbital moment isn't found here, so no magnetisation, anisotropy field or hardness is given. None of our tests had such a shell.", "The dipolar part is summed over the spin density of the run without spin–orbit coupling. It leaves out each atom's field on itself, taking an atom to be all the points that lie nearest to it.", "In its projected form, r²SCAN sees the spin density only along the direction that is being tested, so a tilt of the spins away from that direction has no exchange field.", "The finest k-mesh has 256 points, with a smearing of 0.05 eV. The directions are compared by their free energies at that smearing. The PAW data and the cutoff, of 594 eV, are the defaults of the DFT code."]}, "run_times": {"this_property": ["r²SCAN single point (14 atoms, 75 k-points, spin-polarised): 9 s on 8 vCPUs (Intel Xeon).", "NumPy and SciPy, dipolar sum over the spin density: 3 s on 8 vCPUs (Intel Xeon).", "r²SCAN single point with force-theorem magnetic anisotropy, continued from the converged state (14 atoms, 75 k-points, spin-polarised): 34 s on 8 vCPUs (Intel Xeon).", "r²SCAN+SOC single point, 6 runs (14 atoms, non-collinear): from 22 s (75 k-points) to 68 s (256 k-points) on 8 vCPUs (Intel Xeon), summing to 4.3 min.", "Together these used 41 vCPU-minutes."]}}